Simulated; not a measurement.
{"formula": "MoN", "space_group": "P6_3/mmc", "property": "dilute substitutional solute", "of": {"solute": "F", "on_the_site_of": "N"}, "method": {"name": "r²SCAN supercell, relaxed in a fixed cell and corrected for its strain", "program": "dft", "known_error": "In pure non-magnetic metals, plain r²SCAN missed 22 measured heats of solution by 0.13 eV on average and up to 0.5, 32 changes of volume by 0.6 Å³ and up to 3.8, with transition metals' the worst, and 18 bindings with a vacancy by 0.07 eV and up to 0.2, and all three heats at saturation were 0.3 to 0.7 eV too high; no compound was checked."}, "notes": ["One atom of F took the place of one of N in a supercell of 96 atoms that repeats every 9.9 Å, and the atoms were relaxed in the fixed cell.", "No site between the atoms was calculated. Each relaxation kept its starting symmetry, so a lower form with less would have been missed. Zero-point motion and the entropy of vibrations are left out."], "caution": "Some of these results are doubtful; see the notes after them.", "structure": {"cell": {"a": 2.846, "c": 11.392}, "sites": [["Mo", "2a", 0, 0, 0], ["Mo", "2b", 0, 0, 0.25], ["N", "4f", "1/3", "2/3", 0.1302]], "relaxed_in": "r²SCAN", "starting_structure": "a calculated one from the Materials Project"}, "values": {"replaces": "N", "heat_of_solution_from_its_element_eV": -0.62, "chemical_potential_of_the_replaced_atom_for_that_heat_from_its_element_eV": -1.09, "heat_of_solution_at_saturation_eV": 2.84, "change_of_volume_Å3_per_solute_atom": 6.2}, "ground_state": {"method": "r²SCAN", "program": "dft", "energy_above_hull_meV_per_atom": 47, "magnetic_order": "none"}, "notes_on_the_results": {"notes": ["Its heat of solution on N is −0.62 eV, counted from F₂ molecules, so dissolving it gives off heat. That is for the growth of the host that favours the solute most, with a chemical potential, counted from the element at 0 K, of −1.09 eV for N, in equilibrium with elemental Mo. At saturation the heat on N is 2.84 eV, with chemical potentials, counted from the elements at 0 K, of −3.46 eV for F and −1.09 eV for N, in equilibrium with elemental Mo and solid MoF₃ from the Materials Project. The higher that is, the less dissolves there. The other elements' sites weren't calculated, and may be cheaper. The host lies 47 meV per atom above its competing phases, which set the chemical potentials. Its own atoms' are on average that much higher, and one element's may be several times that, which would shift the heats.", "Relaxing moves the nearest atoms: 6 Mo by 0.07 to 0.22 Å outwards. By the cell's stress and the host's bulk modulus, each atom of F would swell the crystal by 6.2 Å³, or 62% of a mean atom's volume. For the fixed cell's strain, 0.03 eV has been taken off its energy there. For so large a misfit, larger cells changed the heats by up to 0.2 eV in our tests. No moment was put on the solute.", "The remaining notes are on the crystal's structure and ground state.", "Another structure of this formula, a measured one (COD 1532798) in space group P6_3mc, lies 14 meV per atom below the crystal."]}, "run_times": {"this_property": ["Choice of a supercell: 2 s on 16 vCPUs (Intel Xeon).", "r²SCAN single point, 3 runs (8 atoms, 2,160 k-points): 9 to 11 s each on 4 vCPUs (AMD EPYC), summing to 30 s.", "r²SCAN single point, 2 runs (96 atoms): 77 s (3×3×3 k-mesh, spin-polarised) and 2.5 min (180 k-points) on 16 vCPUs (AMD EPYC).", "r²SCAN relaxation in a fixed cell, 2 runs (96 atoms, 3×3×3 k-mesh): 72 s (5 steps) and 1.8 min (8 steps) on 16 vCPUs (AMD EPYC).", "Together these used 1.9 vCPU-hours.", "Its runs, timed or not, include those on the perfect crystal, but not any shared ones behind its elements' energies and its competing phases."]}}